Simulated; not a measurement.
{"formula": "Y2Mo4O15", "space_group": "P2_1/c", "property": "an insulator's quasiparticle gap, as photoemission measures it", "method": {"name": "G₀W₀, starting from the crystal as relaxed in r²SCAN", "program": "dft", "settings": {"start": "PBE"}, "as_run": ["G₀W₀ from PBE, by the DFT code, on the structure that r²SCAN relaxed in the DFT code, with the screening's full dependence on frequency and without spin–orbit coupling or phonons."], "by_quantity": ["band gap, least direct gap: G₀W₀ from PBE"], "in_general": "One step of many-body perturbation theory corrects a starting functional's band edges for screened exchange and correlation. Excitons, phonons and spin–orbit coupling, which usually lower absorption edges, are left out. Started from r²SCAN it averaged 0.1 eV above 24 simple solids' measured gaps, and started from HSE06 0.3, scattering by 0.2. From r²SCAN, shallow filled d levels left gaps too narrow, by 1.4 eV in CuCl and 0.5 in ZnO, probably partly because our basis is incomplete. The DFT code calculates the quasiparticle levels. Our own scripts extrapolate them in plane waves and k-points, interpolate the corrections onto the crystal's denser bands, and for heavy atoms may estimate spin–orbit coupling from its effect in r²SCAN.", "caveats": ["One step of GW depends on its start. From PBE it usually leaves gaps too narrow, most with shallow filled d levels, or where it more than doubles PBE's gap."]}, "notes": ["G₀W₀ from PBE, by the DFT code, on the structure that r²SCAN relaxed in the DFT code, with the screening's full dependence on frequency and without spin–orbit coupling or phonons."], "values": {"band_gap_by_G₀W₀_from_PBE_in_eV": 5.64, "least_direct_gap_by_G₀W₀_from_PBE_in_eV": 5.69, "excess_of_the_least_direct_gap_over_the_band_gap_by_G₀W₀_from_PBE_in_eV": 0.05}, "structure": {"cell": {"a": 6.818, "b": 9.605, "c": 10.587, "beta": 105.27}, "sites": [["Y", "4e", 0.2892, 0.0231, 0.7246], ["Mo", "4e", 0.1196, 0.0962, 0.1551], ["Mo", "4e", 0.4195, 0.7435, 0.9893], ["O", "2a", 0, 0, 0], ["O", "4e", 0.0523, 0.0292, 0.2914], ["O", "4e", 0.1108, 0.2227, 0.6461], ["O", "4e", 0.2557, 0.6352, 0.3843], ["O", "4e", 0.2814, 0.6529, 0.0821], ["O", "4e", 0.3767, 0.0567, 0.1812], ["O", "4e", 0.3802, 0.168, 0.9006], ["O", "4e", 0.4791, 0.1266, 0.6039]], "relaxed_in": "r²SCAN", "starting_structure": "a measured one from the Crystallography Open Database"}, "notes_on_the_results": {"notes": ["Band gap by G₀W₀: 5.64 eV, indirect, from the zone-boundary point k = (0.5, 0, 0) to Γ. The least direct gap is 5.69 eV, at the zone-boundary point k = (0.5, 0, 0). Other k-points, in another valley or along a flat band, lie so near an edge in energy that whether the gap is direct is too close to tell. Taken at face value, the valence band is 0.01 eV lower at the zone-boundary point k = (0.5, 0, −0.5) than at the zone-boundary point k = (0.5, 0, 0). Here k is in the reciprocal axes of the conventional cell.", "In PBE, G₀W₀'s two edge states lie 3.41 eV apart. With bare exact exchange in place of PBE's exchange and correlation they would lie 13.8 eV apart, so screening takes back 8.2 eV. The quasiparticles' weights Z are 0.74 at the top and 0.78 at the bottom.", "Convergence: 12 k-points, with the screening and the empty bands cut off at 100 eV, give an unconverged 5.54 eV. Extrapolating the mesh, from 4 and 12 points, changes that by 0.00 eV. Extrapolating the basis, by runs with harder PAW files and cutoffs of up to 260 eV on a coarser mesh, and by a remainder that is fitted to higher cutoffs in small cells, changes it by +0.10 eV. The numerical error is about ±0.06 eV, mostly from the basis.", "Spin–orbit coupling changes r²SCAN's gap by under 0.02 eV."], "on_the_method": {"caveats": ["The numerical error is about ±0.06 eV, mostly from the basis."], "uncertainty_of_the_calculation": {"band gap": "0.06 eV"}}}, "run_times": {"this_calculation": ["G₀W₀@PBE quasiparticle energies with their ground state, 2 runs (42 atoms): 14 min (2 k-points, 1,802 bands, 105 eV screening cutoff) and 19 min (4 k-points, 1,687 bands, 100 eV screening cutoff) on 16 vCPUs (Intel Xeon).", "G₀W₀@PBE quasiparticle energies with their ground state, 3 runs (42 atoms): from 21 min (2 k-points, 3,387 bands, 165 eV screening cutoff) to 3.7 h (2 k-points, 6,536 bands, 260 eV screening cutoff) on 60 vCPUs, summing to 4.5 h.", "G₀W₀@PBE quasiparticle energies with their ground state (42 atoms, 2 k-points, 1,687 bands, 100 eV screening cutoff): 23 min on 4 vCPUs (Intel Xeon).", "r²SCAN single point with band energies (42 atoms, 20 k-points, bands at 5 k-points): 13 s on 16 vCPUs (AMD EPYC).", "r²SCAN+SOC single point with band energies (42 atoms, 20 k-points, with a search for the band edges over many further k-points): 65 s on 16 vCPUs (AMD EPYC).", "Together these used 283 vCPU-hours."]}}